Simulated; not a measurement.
{"formula": "Ti4Ni3Ga", "space_group": "R-3m", "property": "magnetic moments under pressure", "method": {"name": "r²SCAN, from cells of slightly less and more volume with the shape and atoms relaxed, at 0 K", "program": "dft", "known_error": "In our tests of r²SCAN on three strongly magnetic metals, the net moment's fall with pressure was within 12% of the measured one in two of them, but three times too small in YFe₂, and in 29 crystals whose d ln m/d ln V was 1 or more, another meta-GGA found no magnetic order in half, and typically differed by a factor of two in the rest."}, "notes": ["The remaining notes are on the crystal's structure and ground state.", "r²SCAN can give a metal moments that are too large, or that the real one lacks, and can choose the wrong order."], "values": {"log_moment_slope_with_log_volume": 1.64, "hydrostatic_bulk_modulus_GPa": 154}, "structure": {"cell": {"a": 4.302, "c": 20.944}, "sites": [["Ti", "6c", 0, 0, 0.1171], ["Ti", "6c", 0, 0, 0.3686], ["Ni", "3a", 0, 0, 0], ["Ni", "6c", 0, 0, 0.2359], ["Ga", "3b", 0, 0, 0.5]], "relaxed_in": "r²SCAN", "starting_structure": "a calculated one from the Alexandria database"}, "ground_state": {"method": "r²SCAN", "program": "dft", "energy_above_hull_meV_per_atom": 70, "magnetic_order": "antiferromagnetic"}, "notes_on_the_results": {"notes": ["With 2% less and more volume (steps of 0.02 in ln V), and the shape and atoms relaxed, in the same magnetic order, the pressure changes by +3.20 and −2.95 GPa, which is a bulk modulus of 154 GPa. Each 1% of volume changes a by 0.32% and c by 0.36%.", "The integral of the spin density's size, which is 0.36 μB per atom, changes by −3.43% when squeezed and by +3.12% when stretched, so d ln m/d ln V is 1.64."]}, "run_times": {"this_property": ["r²SCAN relaxation in a fixed cell, 5 runs (16 atoms, 432 k-points, spin-polarised): from 14 s (2 steps) to 22 s (3 steps) on 16 vCPUs (AMD EPYC), summing to 93 s."]}}